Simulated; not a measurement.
{"material": "amorphous Ta₅₆Ti₃₆Nb₈ oxide", "family": "optical oxide films and glasses", "design": {"base": "Ta", "second": "Nb", "second_percent": 8, "third": "Ti", "third_percent": 36, "fourth": null, "fourth_percent": 0}, "nominal_atomic_percent": {"Nb": 2.41, "O": 69.88, "Ta": 16.87, "Ti": 10.84}, "method": "One cell of this glass, which learned potentials quenched from the melt and DFT then relaxed. One cell's values scatter about the glass's. Springs kept the hot anions from pairing. So fast a quench leaves more disorder than a real glass has, and the composition may really crystallise or unmix. VASP then calculated the cells in r²SCAN+rVV10 at one k-point, without spin. A cell counts as relaxed if no force is over 0.15 eV/Å. A learned potential proposes how the ions follow a strain or a field, and directions in which it slides are pinned. That can leave one cell's modulus a fifth too high. The moduli are Voigt's averages, an upper bound. Neighbours are counted within 1.32 times the cation's usual distance to its three nearest anions, and their means are over the cations. The mean bond length averages each kind of bond's median. The formation energy is from the elements' crystals and molecules, whose runs had their own cutoff and k-meshes, with no correction. The electrons' responses are plain r²SCAN's. The spectrum is of independent electrons on a finer mesh, with the empty bands raised by HSE06's shift. Tauc's line is fitted where α is 30,000 to 200,000 per cm, and no gap is given where it ends well below the cells' lowest transitions. The index is at 633 nm, from ε∞ in a finite field, with that spectrum's dispersion.", "check_against_measurements": {"summary": "Against measurements on dense films and bulk glasses of oxides and oxynitrides, this method's mean error, and its root-mean-square error in a change, were: density 1% low and 5% (45 cases); Young's modulus 18% low and 21% (29 cases); index 1% high and 3% (34 cases); dielectric constant κ 3% low and 37% (76 cases); Tauc gap 13% low and 23% (31 cases, and 1 with no value). Over amorphous materials of all sorts, they were 1% high and 2% for 50 bond lengths, and 1% high and 13% for 53 coordination numbers. No formation energy or thermal conductivity was compared.", "properties": {"density": {"bar": "met", "least_change_taken_as_resolved": "12%"}, "Young's modulus": {"bar": "missed, with an error in a change of 21% (23% among films), against a bar of 11% and 64% for predicting no change", "least_change_taken_as_resolved": "26%"}, "refractive index": {"bar": "missed, with an error in a change of 4.1% among films, against a bar of 3.5% and 19% for predicting no change", "least_change_taken_as_resolved": "7%"}, "dielectric constant κ": {"bar": "missed, with an error in a change of 37% (45% among films), against a bar of 15% and 90% for predicting no change", "least_change_taken_as_resolved": "57%"}, "Tauc gap": {"bar": "missed, with an error in a change of 23%, against a bar of 9% and 39% for predicting no change", "least_change_taken_as_resolved": "26%"}, "mean bond length": {"bar": "missed, with an error in a change of 2.7% among films, against a bar of 2% and 22% for predicting no change", "least_change_taken_as_resolved": "4%"}, "mean coordination number": {"bar": "missed, with an error in a change of 13% (15% among films), against a bar of 10% and 69% for predicting no change", "least_change_taken_as_resolved": "17%"}}}, "atoms_in_the_cell": {"Nb": 2, "O": 72, "Ta": 18, "Ti": 11}, "density_g_per_cm3": 6.266, "youngs_modulus_gpa": 89.574, "mean_coordination": 5.548, "mean_bond_length_angstrom": 1.94, "formation_energy_ev_per_atom": -3.082, "static_dielectric_constant": 20.294, "refractive_index": 2.187, "tauc_gap_ev": 4.298, "bulk_modulus_gpa": 70.962, "shear_modulus_gpa": 34.729, "electronic_dielectric_constant": 4.558, "hse06_gap_between_levels_at_gamma_ev": 4.388, "failures": [], "structure_from_the_learned_potential": {"cubic_cell_side_angstrom": 11.179, "positions_angstrom": {"Nb": [[5.805, 3.749, 9.13], [6.489, 2.041, 0.596]], "O": [[7.694, 5.627, 3.649], [5.74, 1.309, 5.055], [4.088, 4.857, 9.159], [3.947, 6.735, 5.649], [7.304, 5.018, 8.798], [5.176, 7.192, 7.968], [6.807, 10.787, 8.064], [7.466, 9.641, 10.548], [2.07, 9.639, 8.673], [1.924, 4.544, 4.324], [4.013, 9.163, 6.72], [0.503, 6.574, 4.896], [8.177, 1.19, 0.765], [2.553, 7.05, 8.114], [9.912, 10.356, 7.745], [0.829, 2.789, 6.199], [7.704, 3.125, 6.025], [6.447, 8.622, 5.657], [11.005, 8.104, 8.485], [3.478, 0.801, 8.491], [1.288, 5.093, 9.685], [4.188, 4.856, 2.578], [8.69, 7.933, 0.959], [2.309, 4.701, 6.833], [0.251, 1.009, 9.808], [0.358, 7.481, 11.029], [5.692, 4.123, 4.435], [0.825, 0.491, 7.439], [5.333, 4.573, 7.124], [2.161, 2.77, 8.694], [10.119, 4.227, 5.029], [2.81, 8.538, 4.068], [7.961, 10.562, 3.868], [9.919, 2.767, 11.017], [1.065, 8.767, 6.047], [7.417, 3.05, 10.198], [8.177, 8.252, 8.277], [10.09, 9.99, 10.522], [4.73, 10.352, 4.167], [3.312, 7.895, 10.458], [5.042, 3.255, 10.782], [0.329, 0.948, 1.223], [6.303, 6.483, 1.393], [9.693, 5.587, 9.86], [6.683, 3.68, 1.686], [1.155, 3.567, 2.031], [7.96, 2.034, 3.66], [2.591, 1.347, 3.343], [8.935, 8.109, 4.205], [5.746, 2.225, 8.044], [2.678, 5.434, 0.55], [3.79, 2.476, 5.906], [5.685, 7.198, 3.83], [9.56, 1.284, 6.275], [11.143, 10.032, 4.335], [2.459, 2.606, 11.146], [10.701, 1.847, 3.761], [5.741, 0.796, 10.501], [4.681, 9.741, 9.479], [2.69, 0.256, 5.875], [5.37, 9.154, 1.025], [8.944, 0.768, 9.391], [11.042, 5.59, 7.354], [7.609, 6.293, 6.402], [9.683, 10.42, 1.657], [10.94, 8.391, 2.489], [5.791, 1.091, 2.119], [2.457, 8.92, 1.309], [1.696, 6.724, 2.509], [6.586, 7.174, 10.074], [9.896, 3.06, 8.338], [2.964, 11.154, 11.046]], "Ta": [[1.027, 8.177, 4.1], [2.314, 1.911, 6.984], [5.858, 3.125, 5.93], [9.299, 2.536, 4.913], [0.575, 9.582, 7.58], [2.343, 4.952, 2.554], [6.979, 6.792, 8.168], [0.637, 4.791, 5.759], [4.619, 8.579, 5.009], [9.982, 0.732, 0.121], [9.605, 9.718, 3.419], [8.259, 10.057, 8.943], [3.71, 5.819, 7.225], [7.399, 7.171, 4.765], [0.026, 6.301, 9.067], [6.104, 5.119, 2.706], [6.804, 8.062, 0.446], [10.299, 1.227, 8.051]], "Ti": [[6.73, 0.699, 3.625], [3.776, 9.544, 0.152], [3.591, 8.599, 8.42], [0.971, 1.875, 2.651], [9.109, 3.774, 9.824], [3.779, 0.773, 4.628], [10.274, 8.704, 0.688], [5.22, 0.275, 8.893], [2.742, 4.191, 10.29], [2.076, 7.326, 0.562], [2.169, 1.236, 10.017]]}}, "structure_relaxed_by_dft": {"cubic_cell_side_angstrom": 11.072, "positions_angstrom": {"Nb": [[5.745, 3.848, 8.956], [6.315, 2.05, 0.626]], "O": [[7.666, 5.528, 3.644], [5.701, 1.186, 5.05], [4.006, 4.836, 8.966], [3.864, 6.583, 5.488], [7.133, 5.145, 8.639], [4.938, 7.036, 7.947], [6.706, 10.791, 7.894], [7.42, 9.694, 10.442], [2.036, 9.491, 8.631], [1.76, 4.137, 4.302], [3.987, 9.064, 6.595], [0.63, 6.429, 4.938], [7.995, 1.265, 0.737], [2.366, 6.93, 7.86], [9.874, 10.376, 7.7], [0.516, 2.666, 6.522], [7.661, 3.097, 5.895], [6.342, 8.003, 6.049], [10.848, 8.034, 8.346], [3.392, 0.857, 8.361], [1.512, 5.354, 9.9], [4.112, 5.322, 2.944], [8.652, 7.953, 0.955], [2.358, 4.297, 6.73], [0.19, 1.143, 9.721], [0.376, 7.496, 10.892], [5.666, 3.95, 4.273], [0.93, 0.515, 7.49], [5.308, 4.581, 6.921], [2.174, 2.828, 8.795], [9.968, 4.164, 4.957], [2.781, 8.415, 3.998], [7.634, 9.998, 3.74], [9.779, 2.851, 10.986], [1.045, 8.728, 5.935], [7.228, 3.168, 10.143], [8.114, 8.336, 8.096], [10.028, 9.985, 10.383], [4.794, 10.176, 4.152], [3.317, 7.684, 10.227], [4.831, 3.359, 10.62], [0.349, 0.991, 1.168], [6.318, 6.42, 1.274], [9.662, 5.594, 9.81], [6.379, 3.674, 1.695], [1.142, 3.61, 1.881], [7.916, 1.612, 3.619], [2.66, 1.367, 3.228], [9.162, 7.941, 4.334], [5.681, 2.273, 7.914], [2.935, 5.247, 0.737], [3.767, 2.428, 5.784], [5.861, 7.317, 3.779], [9.397, 1.173, 6.162], [10.92, 10.108, 4.351], [2.508, 2.447, 0.115], [10.688, 1.9, 3.707], [5.556, 0.872, 10.369], [4.62, 9.643, 9.308], [2.564, 0.345, 5.793], [5.326, 9.082, 0.964], [8.85, 0.903, 9.266], [11.06, 5.406, 7.398], [7.948, 6.131, 6.386], [9.56, 10.455, 1.639], [10.873, 8.424, 2.466], [5.656, 1.006, 2.115], [2.525, 8.541, 1.261], [1.471, 6.565, 2.5], [6.581, 7.281, 9.799], [9.669, 3.144, 8.279], [2.822, 10.892, 10.926]], "Ta": [[0.975, 8.066, 4.09], [2.317, 2.028, 7.005], [5.809, 3.033, 5.823], [9.161, 2.4, 4.792], [0.573, 9.533, 7.503], [2.293, 4.928, 2.664], [6.859, 6.946, 7.829], [0.532, 4.633, 5.738], [4.57, 8.369, 4.912], [9.832, 0.839, 0.111], [9.492, 9.634, 3.357], [8.181, 10.121, 8.82], [3.586, 5.685, 7.109], [7.587, 7.03, 4.791], [0.132, 6.294, 9.039], [5.999, 5.202, 2.705], [6.788, 8.04, 0.346], [10.278, 1.372, 7.875]], "Ti": [[6.512, 0.37, 3.591], [3.716, 9.333, 0.102], [3.562, 8.451, 8.281], [1.028, 1.942, 2.557], [8.959, 3.846, 9.777], [3.72, 0.773, 4.59], [10.234, 8.719, 0.623], [5.136, 0.308, 8.751], [2.91, 4.024, 10.321], [2.119, 7.004, 0.393], [2.089, 1.192, 9.988]]}}, "run_times": ["melt and quench on the learned potential PET-MAD-S 1.6 (with VASP's single points, to correct its pressure), 6 runs (96 to 103 atoms): 3,546 to 10,393 s each on 4 vCPUs (AMD EPYC, Intel Xeon).", "r²SCAN+rVV10 relaxation in VASP, 6 runs (96 to 103 atoms): 399 to 3,078 s each on 16 vCPUs (AMD EPYC, Intel Xeon).", "r²SCAN response to a field in VASP, 4 runs (96 to 103 atoms): 2,016 to 2,993 s each on 16 vCPUs (AMD EPYC).", "r²SCAN+rVV10 force constants in VASP, 4 runs (96 to 103 atoms): 631 to 1,153 s each on 16 vCPUs (AMD EPYC).", "r²SCAN+rVV10 elastic constants in VASP, 6 runs (96 to 103 atoms): 1,000 to 1,736 s each on 16 vCPUs (AMD EPYC, Intel Xeon).", "HSE06 levels in VASP, 4 runs (96 to 103 atoms): 230 to 369 s each on 16 vCPUs (AMD EPYC, Intel Xeon).", "r²SCAN optical spectrum in VASP, 4 runs (96 to 103 atoms): 664 to 1,713 s each on 16 vCPUs (AMD EPYC, Intel Xeon).", "r²SCAN response to a field in VASP (again, by damped steps, as the Born charges had missed their sum rule) (103 atoms): 5,090 s on 16 vCPUs (AMD EPYC)."]}